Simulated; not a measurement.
{"formula": "BaCaAuN", "space_group": "Cmcm", "property": "elastic stiffness", "method": {"name": "r²SCAN, from the stresses under strains of about 1% with the atoms relaxed, at 0 K", "program": "dft", "known_error": "In our tests of r²SCAN on semiconductors and insulators without moments, the bulk modulus was typically 6% from the measured one (167 crystals), and the shear modulus 4%, mostly too high (57). The strained cells have tetrahedra with Blöchl's correction."}, "notes": ["The constants are the independent ones, in Voigt's notation, with x along a and y in the plane of a and b.", "The first three moduli are a polycrystal's, as Hill's means of Reuss's and Voigt's bounds, and they give the sound speeds and the Debye temperature. The hydrostatic bulk modulus is a single crystal's, in the limit of zero pressure. The minimum conductivity is Cahill's estimate of what vibrations alone would carry in the same solid fully disordered, at high temperature, and isn't the crystal's.", "An elastically stable crystal can still have unstable vibrations.", "The values leave out spin–orbit coupling.", "The remaining notes are on the crystal's structure and ground state.", "The ground state's two gaps alone don't show whether spin–orbit coupling has inverted the bands."], "caution": "The crystal's structure or ground state is in some doubt; see the notes after the results.", "values": {"bulk_modulus_GPa": 48.6, "shear_modulus_GPa": 25.9, "young_modulus_GPa": 66.1, "poisson_ratio": 0.27, "elastically_stable": true, "elastic_constants_GPa": {"C11": 88.8, "C12": 28.1, "C13": 37.3, "C22": 55.3, "C23": 42.0, "C33": 99.8, "C44": 30.0, "C55": 37.5, "C66": 23.6}, "density_g_per_cm3": 6.8, "hydrostatic_bulk_modulus_GPa": 46.2, "bulk_modulus_bounds_GPa": [46.2, 51.0], "shear_modulus_bounds_GPa": [24.5, 27.3], "universal_anisotropy_index": 0.67, "bulk_over_shear_modulus": 1.87, "young_moduli_along_x_y_z_GPa": [70.8, 35.6, 64.5], "linear_compressibilities_along_x_y_z_per_TPa": [6.15, 13.4, 2.1], "longitudinal_sound_speed_km_per_s": 3.5, "transverse_sound_speed_km_per_s": 1.95, "mean_sound_speed_km_per_s": 2.17, "debye_temperature_K": 225, "minimum_lattice_thermal_conductivity_W_per_m_K": 0.5}, "structure": {"cell": {"a": 3.842, "b": 19.836, "c": 4.98}, "sites": [["Ba", "4c", 0, 0.1056, 0.25], ["Ca", "4c", 0, 0.2778, 0.25], ["Au", "4c", 0, 0.4584, 0.25], ["N", "4c", 0, 0.7023, 0.25]], "relaxed_in": "r²SCAN", "starting_structure": "a calculated one, made by putting other elements into a structure from the Materials Project or the Crystallography Open Database and relaxing it with the learned potential PET-OMat"}, "ground_state": {"method": "r²SCAN", "program": "dft", "energy_above_hull_meV_per_atom": 0, "magnetic_order": "none"}, "notes_on_the_results": {"notes": ["The remaining notes are on the crystal's structure and ground state.", "In r²SCAN, a gap as narrow as this crystal's is often half the real one, or less."]}, "run_times": {"this_property": ["r²SCAN relaxation in a fixed cell for the elastic constants, 6 runs (8 atoms, 4,536 k-points): from 86 s (3 steps) to 2.7 min (4 steps) on 16 vCPUs (Intel Xeon), summing to 14 min."]}}